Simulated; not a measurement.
{"formula": "WIr3", "space_group": "Pmmn", "property": "orbital make-up of the electronic states", "method": {"name": "r²SCAN, with Löwdin's projections of the states", "program": "our DFT code", "known_error": "In our tests on 61 crystals, our DFT code and VASP agreed within 0.05 eV on a centre and 1 point on a share nine times in ten, but another choice of orbitals often changes a share by 10 to 60% of itself, and typically moves a centre by 0.1 eV, or by 0.3 for an early metal's d and 0.7 for a metal's p."}, "notes": ["Our DFT code projects the states on free atoms' orbitals, made orthogonal by Löwdin's method, and our own script averages over energy, so counts and shares are approximate.", "A shell's centre is the mean energy of the middle 80% of its filled states, over all its element's atoms, and its marks are the means around their 10% and 90% points. Its count includes its share of the bonds, so a formally empty shell has one too.", "Energies are from the Fermi level, and states are counted down to −12 eV, or −17 for W 5d. A shell may have gaps between its marks, so its centre is a mean and needn't be a level. Weight in a distant band can pull a mark far out, and the centre too.", "Densities of states are of both spins, and are converged to about 5%, except beside narrow peaks and in dips. Those at the Fermi level are averaged over about 0.1 eV, so beside a steep edge they take in its tail.", "The rest of the states lies in shells that aren't named, such as most elements' outer s, or in no orbital, as between the atoms. Most metals' empty p shells aren't projected on, so their neighbours' counts and shares take in part of that weight.", "These states are calculated without spin–orbit coupling, which would split Ir 5d and W 5d."], "values": {"filled_shells": {"W 5d": {"electrons_per_atom": 4.9, "centre_eV": -3.89, "lower_mark_eV": -7.1, "upper_mark_eV": -1.3}, "Ir 5d": {"electrons_per_atom": 7.8, "centre_eV": -4.08, "lower_mark_eV": -6.9, "upper_mark_eV": -1.3}}, "states_at_the_fermi_level_per_eV_per_atom": 0.53, "mean_states_per_eV_per_atom_in_ranges_from_the_fermi_level": {"−1.5 to 0 eV": 0.61, "−0.3 to 0 eV": 0.51, "0 to 0.3 eV": 0.68, "0 to 1.5 eV": 0.73}, "shares_at_the_fermi_level_percent": {"Ir 5d": 80, "W 5d": 13, "the rest": 7}, "states_at_the_fermi_level_per_eV_per_atom_of_its_element": {"W 5d": 0.27, "Ir 5d": 0.56}}, "structure": {"origin_choice": 2, "cell": {"a": 4.365, "b": 5.522, "c": 4.808}, "sites": [["W", "2a", 0.25, 0.25, 0.1688], ["Ir", "2b", 0.25, 0.75, 0.1655], ["Ir", "4e", 0.25, 0.0051, 0.6705]], "relaxed_in": "r²SCAN", "starting_structure": "a calculated one from the Alexandria database"}, "ground_state": {"method": "r²SCAN", "program": "our DFT code", "energy_above_hull_meV_per_atom": 28, "magnetic_order": "none"}, "notes_on_the_results": {"notes": ["Within 1.5 eV of the Fermi level the density of states, per eV and atom and averaged over about 0.1 eV, is highest (1.05) at the lower end of that range. Within 1.5 eV of the Fermi level it is lowest (0.40) at −0.85 eV.", "The remaining notes are on the crystal's structure and ground state.", "The crystal lies 28 meV per atom above another structure of this formula, a measured one (COD 1538094) in space group P6_3/mmc."]}, "run_times": {"this_property": ["Our DFT code, r²SCAN single point with density of states (8 atoms, 448 k-points, 2,520-point k-mesh for the density of states): 40 s on 16 vCPUs (Intel Xeon)."]}}